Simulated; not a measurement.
{"formula": "GaN", "space_group": "F-43m", "property": "point defect", "of": {"defect": "Si on Ga's site"}, "method": {"name": "HSE06 supercell at one k-point, with the atoms held where r²SCAN left them after a search in PBEsol, and corrected for its size", "program": "VASP 6.6.1, with our DFT code for the band gap and the permittivities, and pydefect 0.10.1 for the correction", "known_error": "Twenty donors' levels were 0.13 eV from measured ones on average, but the eight deeper than 0.1 eV were 0.3 off and the worst 1.2."}, "notes": ["Charges from +1 to −1 were calculated, in a supercell of 54 atoms whose images lie 9.5 Å apart. There, at one mean-value k-point, away from Γ, VASP relaxed seven defect structures with PBEsol, and then, with r²SCAN, the best at each charge that the defect held. A relaxation stops, often at its first step in the second functional, once it is predicted to gain under 4 meV more in the first or 8 meV in the second, and that gain is counted. One that runs out of steps may have up to 50 meV left. The size correction (after Kumagai and Oba) uses a static permittivity of 9.9.", "A DX centre isn't ruled out, since the search has missed that deep state of charge −1 in other such donors. Only the nearest neighbours are listed, so longer bonds may be left out.", "The remaining notes are on the crystal's structure and ground state.", "The gap in r²SCAN is typically 20 to 30% too narrow, by our tests."], "caution": "Some of these results are doubtful; see the notes after them.", "structure": {"cell": {"a": 4.498}, "sites": [["Ga", "4a", 0, 0, 0], ["N", "4c", 0.25, 0.25, 0.25]], "relaxed_in": "r²SCAN", "starting_structure": "a calculated one from the Open Quantum Materials Database"}, "values": {"host_band_gap_eV": 3.0, "stable_charges": [1, 0], "transition_levels": [{"charges": "+1/0", "above_valence_band_eV": 2.98, "below_conduction_band_eV": 0.03, "kind": "shallow donor"}]}, "measured": ["Measured on GaN (P63mc): defect level below the conduction band 0.37 eV (for Si, deep Si-associated trap, not the shallow donor).", "Measured on GaN (P63mc): defect level below the conduction band 30 meV (for Si, shallow donor, Ga site, approximate).", "Measured on GaN (P63mc): defect level below the conduction band 0.4 eV (for Si, deep trap associated with Si, not the shallow donor).", "Measured on GaN (P63mc): defect level below the conduction band 30.2 meV, or 0.0302 eV (single crystal, for Si, donor, Ga site, photoluminescence two-electron transitions).", "Measured on GaN (P63mc): defect level below the conduction band 0.017 eV (for Si, donor on Ga site, at donor concentration 3e17 cm-3).", "Measured on GaN (P63mc): defect level below the conduction band 28.8 meV (for Si, donor, tentative impurity identification, optical measurements)."], "ground_state": {"method": "r²SCAN", "program": "our DFT code", "energy_above_hull_meV_per_atom": 7, "magnetic_order": "none"}, "repeats": [{"of": "the study of a defect in HSE06", "report": ["Our DFT code repeated one HSE06 run for each charge that counts, on the structure that was picked from VASP's runs, with its own PAW files. Counting from the valence-band top, it has (+1/0) shallow, about 0.025 eV from the conduction-band bottom by a hydrogen-like model (shallow, about 0.025 eV from the conduction-band bottom by a hydrogen-like model). VASP's values are in brackets. Any hydrogen-like estimate comes from our DFT code's own mass. The gap, the step from the supercell's k-point to the true valence-band top and the permittivity weren't repeated. Our DFT code's orbitals weren't examined, so VASP's runs decide which states count. A shallow level is a hydrogen-like estimate, and the search for a deeper state wasn't repeated.", "VASP finds no acceptor level, and the states that our DFT code repeated give none.", "The repeat doesn't remove any doubt that the notes give."], "run_times": {"this_calculation": ["Our DFT code, HSE06 single point, 2 runs (54 atoms, 1 k-point): 23 s (charged cell) and 30 s on 16 vCPUs (AMD EPYC).", "pydefect, finite-size charge corrections: 2 s on 4 vCPUs (Intel Xeon).", "Our DFT code, r²SCAN single point with band energies (2 atoms, 9×9×9 k-mesh, bands at 26 k-points): 4 s on 4 vCPUs (AMD EPYC).", "Together these used 15 vCPU-minutes."]}}], "notes_on_the_results": {"notes": ["VASP then ran HSE06 on two of the defect's structures and on the perfect cell, with the atoms held. Those are the states that were stable in r²SCAN or might become so, and the hybrid hasn't tested any other charge. The valence-band top is the perfect cell's highest level, moved by r²SCAN's step from its k-point to the true top, and the gap of 3.0 eV is HSE06's by our DFT code.", "As the Fermi level rises through the gap, the defect's charge goes from +1 to 0. (+1/0) is shallow: no deeper state of its electron was found, and a hydrogen-like model with a calculated band mass of 0.18 free-electron masses binds it by roughly 0.025 eV. No negative state was found to be stable in the gap.", "Counting from the valence-band top, the study from r²SCAN's energies, in the same gap, has (+1/0) shallow, about 0.025 eV from the conduction-band bottom by a hydrogen-like model.", "At a charge of +1, it has 4 N at 1.78 Å, where Ga had 4 N at 1.95 Å.", "In HSE06 some of the charge is in a band at a charge of 0, so that state is left out.", "These further numbers aren't settled. A state at a charge of 0 isn't counted, since some of the charge is in a band. If it is counted, then by HSE06's own states, at +1 and 0, (+1/0) lies 1.00 eV inside the conduction band. The energy of so spread an electron depends on the cell. At its one k-point, the perfect crystal's lowest empty level lies 1.50 eV above the conduction-band bottom, and the electron gains up to 0.21 eV by exchange with itself.", "A shallow level's depth isn't the hybrid's own, since the model takes its mass and permittivity from the study in r²SCAN. HSE06 often makes so wide a gap too narrow, by a few tenths of an eV or, in the widest, by over 2 eV, so levels may lie further from one edge or both than is given, and one just inside the true gap may be missed.", "The remaining notes are on the crystal's structure and ground state.", "The crystal lies 7 meV per atom above another structure of this formula, one from the Materials Project in space group P6_3mc."]}, "run_times": {"this_property": ["Our DFT code, r²SCAN single point (2 atoms, 7×7×7 k-mesh): 3 s on 4 vCPUs (Intel Xeon 6975P-C).", "Our DFT code, HSE06 single point (2 atoms, 7×7×7 k-mesh): 2 s on 16 vCPUs (AMD EPYC).", "Our DFT code, r²SCAN single point with band energies (2 atoms, 9×9×9 k-mesh, bands at 4 k-points): 5 s on 4 vCPUs (AMD EPYC).", "Our DFT code, r²SCAN DFPT Γ-point phonons, permittivity and Born charges with their ground state (2 atoms, 9×9×9 k-mesh, 9×9×9 k-mesh for the density and further k-points of its own for the field's response): 14 s on 4 vCPUs (Intel Xeon Platinum 8124M).", "pydefect, finite-size charge corrections, 7 runs: 2 s each on 4 vCPUs (AMD EPYC), summing to 14 s.", "Its runs, timed or not, include those on the perfect crystal, and the semilocal search for the defect's structures."]}}